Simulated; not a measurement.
{"step": "Al(CH3)3Cl* → Al(CH3)3* + Cl*", "face": "NiAl(110)", "about": "Part of a network of reactions for the thermal atomic layer deposition of NiAl on itself. The slab was cut from the crystal at rev-vdW-DF2's lattice (a = 2.881 Å), and is 6.2 Å thick, with its lowest 50% of atoms held and Al and Ni outermost. In rev-vdW-DF2 it had the lowest surface energy of 8 endings of 5 low-index faces that aren't polar, each in its smallest cell, at chemical potentials midway between those of the film's equilibria with its two neighbouring solids. In rev-vdW-DF2's tests of this slab with Cl, CO and an adatom, a finer k-mesh than the energies' moved an energy of adsorption by up to 0.02 eV (1.2%), a wider cell (where the site was the same) by 0.01 eV (1.1%), and more held layers by 0.04 eV (2.9%), where the percentages are of those energies' mean size.", "method": "Plane-wave PAW DFT in our DFT code. rev-vdW-DF2 made the structures and vibrations, from starts that learned potentials proposed, and r²SCAN+rVV10, optB88-vdW and RPBE are single points on those structures. optB88-vdW is close kin to rev-vdW-DF2, so their agreement shows little, and RPBE has no dispersion, so it binds large fragments too weakly. A star marks what is adsorbed. Each fragment is alone in its cell on a clean face, where a film that grows is crowded and rough. Energies are electronic, with no zero-point energy unless they say so. The slab is Al32Ni32, with its lowest 32 atoms held, in a cell of 0.94 nm² by 25 Å, with a dipole correction. Its k-mesh is 2×2 shifted for structures and 3×3 for energies, which are extrapolated from a Gaussian smearing of 0.2 eV. Each energy had a search for lower electronic states. rev-vdW-DF2's also tested for a magnet, and the other methods have spin only where it found one. Wavenumbers are with the slab held still, so by the reduced mass the stretch of a bond to one of its atoms is too low, by up to about half where that atom is much the lighter. Reactants and products are each at their lowest found, and apart, from runs that aren't among those timed here. For a metal complex that any cycle doses, a whole silane, H2, O2, O3 and N2O, that is only among the forms in which it lands from the gas. Atoms count as bonded within 1.22 times the sum of their covalent radii plus 0.1 Å, and hollows of different stacking aren't told apart.", "search": "The learned potential PET-MAD began 18 scans and 40 guesses with the bonds half made, and refined the lowest, which it also tried at 24 other places. Another learned potential climbed from 32 copies of the lowest tops. DFT tried 4 of the lowest paths, and a lower one may exist. Moves between sites and conformers are taken to be faster than the step. One calculator jumped between all these structures, which is the likely cause of any warning on its trajectory's energy.", "known_errors": ["Against 15 barriers of small molecules on Ru, Rh, Ir and NiAl, derived from measurements (three are those of functionals that match molecular beams, one of them RPBE), the mean absolute error was 0.41 eV (46% of the mean size) in rev-vdW-DF2, 0.50 (55%) in r²SCAN+rVV10, 0.35 (39%) in optB88-vdW and 0.16 (18%) in RPBE. On average rev-vdW-DF2 put the 7 from the gas 0.56 eV (77%) too low, the 5 splittings on the surface 0.29 eV (31%) too low and the 3 recombinations 0.28 eV (22%) too high. In rev-vdW-DF2, 29 differences between them of over 0.2 eV (0.87 on average) were 58% off, and 86% had the right sign. So rev-vdW-DF2 missed our pass mark (0.2 eV and 25%, with differences under 50% off and 85% right in sign). RPBE met it. Trends between faces are barely tested. No measured case had a halogen, a precursor or a large ligand, or was on Mo or a silicide.", "In all 26 whole reactions that were checked against tabulated enthalpies (of metal halides, carbonyls and RuO₄), all four methods put the way from the gaseous precursor to the film too far uphill, by a mean 1.6 to 1.9 eV a molecule (47% to 57% of the mean size). Their spread doesn't show this error, and how it's shared among the steps is unknown.", "A random 162 steps were searched again on PET-MAD alone, about three times as hard and from another seed. In rev-vdW-DF2 its top was over 0.1 eV lower (about 14% of a typical barrier) in 24, and that much higher in 11. Only 10 of the lower ones were converged saddles that lead to the products, and those were at most 0.5 eV lower.", "As a test of the program alone, VASP made r²SCAN+rVV10 single points on the same structures for 1099 steps of smaller fragments without spin. Its barriers differed from our DFT code's by a mean 0.004 eV (0.6% of their mean size), and by at most 0.03."], "outcome": "On the lowest proposed path DFT couldn't converge this step's saddle, so the barrier is only an estimate, which may be too high or too low. The top is no stationary point: DFT relaxed it with its reacting coordinates held where PET-MAD's path was highest, and with springs on any other bond within the adsorbate that was about to part. ", "reaction_energy_eV": {"rev-vdW-DF2": -0.24, "r²SCAN+rVV10": -0.4, "optB88-vdW": -0.14, "RPBE": 0.11, "range": "0.51 eV, 229% of their mean size (0.26 eV without RPBE)", "signs": "differ, but only by RPBE's"}, "in_rev-vdW-DF2": {"apart": {"Al(CH3)3Cl*": "C to 1 Al; Cl to 1 Al", "Al(CH3)3*": "Al to 2 Al and 2 Ni; C to 1 Al", "Cl*": "Cl to 1 Al and 2 Ni"}, "at_the_top": {"bonds_to_the_slab_Å": {"Cl14–Al(s)": [2.36], "Cl14–Ni(s)": [2.43]}, "own_bonds_Å": {"Al1–C2": 1.97, "Al1–C6": 1.98, "Al1–C10": 1.97}, "bader_charge_e": -0.77, "bader_charges_e": {"Al1": 2.25, "C2": -0.72, "C6": -0.72, "C10": -0.72, "Cl14": -0.73}, "work_function_eV": {"clean": 4.89, "with_it": 5.08}, "d_band_centre_of_the_bonded_atoms_when_clean_eV": -1.53, "largest_move_of_a_slab_atom_Å": 0.11, "wavenumbers_cm-1": "36i 9i 27 38 50 66 67 83 97 104 110 157 165 180 212 504 523 547 566 617 638 679 723 732 1157 1178 1185 1379 1386 1393 1395 1403 1408 2889 2906 2922 2954 2968 2970 2984 3001 3007", "structure_Å": "Al1 0.00 0.00 4.04; C2 -1.35 -0.77 5.24; H3 -1.36 -0.23 6.20; H4 -1.18 -1.84 5.47; H5 -2.37 -0.68 4.82; C6 -0.34 1.82 3.35; H7 -0.13 2.56 4.14; H8 0.31 2.08 2.50; H9 -1.39 1.98 3.04; C10 1.80 -0.77 3.85; H11 2.30 -0.49 2.90; H12 2.45 -0.41 4.66; H13 1.80 -1.87 3.91; Cl14 -1.08 -2.02 1.96; Al(s) -0.40 -3.22 0.05; Ni(s) -1.29 -0.78 -0.12"}}, "run_times": ["a search for a fragment's poses with the learned potential PET-MAD (78 atoms): 553 s on 16 vCPUs (AMD EPYC).", "a search for a step's saddles with the learned potential PET-MAD (78 atoms): 1,475 s on 16 vCPUs (AMD EPYC).", "rev-vdW-DF2 search for a saddle and its ends in our DFT code, with the learned potential PET-MAD choosing the steps, 2 runs (78 atoms): 333 to 2,041 s each on 16 vCPUs (AMD EPYC).", "rev-vdW-DF2 relaxation of a slab in our DFT code (64 atoms): 23 s on 16 vCPUs (AMD EPYC).", "rev-vdW-DF2 single point on a slab in our DFT code, with a search for lower electronic states, 3 runs (64 to 78 atoms): 12 to 351 s each on 16 vCPUs (AMD EPYC).", "r²SCAN+rVV10 single point on a slab in our DFT code, with a search for lower electronic states, 2 runs (64 to 78 atoms): 68 to 136 s each on 16 vCPUs (AMD EPYC).", "optB88-vdW single point on a slab in our DFT code, with a search for lower electronic states, 2 runs (64 to 78 atoms): 25 to 47 s each on 16 vCPUs (AMD EPYC).", "RPBE single point on a slab in our DFT code, with a search for lower electronic states, 2 runs (64 to 78 atoms): 17 to 40 s each on 16 vCPUs (AMD EPYC).", "searches for saddles and their ends with a learned potential, and not DFT (78 atoms): 21 s on one shared H100.", "rev-vdW-DF2 force constants of an adsorbate by finite differences in our DFT code, 3 runs (78 atoms): 309 to 597 s each on 16 vCPUs (AMD EPYC)."]}